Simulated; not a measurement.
{"formula": "Cs3PrAc2Te6", "space_group": "C2/m", "property": "refractive index and optical absorption", "method": {"name": "r²SCAN+rVV10 by independent particles, moved to HSE06's gap, without excitons, local fields, phonons or spin–orbit coupling", "program": "our DFT code", "known_error": "We have no test with 4f electrons held in the core, and in our tests on 54 other crystals with direct gaps over 1.2 eV, it missed the refractive index measured below the gap by 3% on average."}, "notes": ["If p, d or f levels of Te form a band edge, spin–orbit coupling mixes them, which can brighten a weak or forbidden transition, though not one that parity forbids. The 4f electrons of Pr are held in the core, so every transition from or to them is missing, and the real crystal can absorb light below these onsets.", "The onsets share the error of HSE06's gap. In our tests on six semiconductors with 4f electrons in the core, HSE06's gap was narrower than the measured one, mostly an edge of absorption, by 0.35 eV on average and by up to 0.6.", "Coordinates of k are in the reciprocal axes of the conventional cell.", "The remaining notes are on the crystal's structure and ground state.", "Pr is calculated as trivalent, with its 4f electrons held in the core, so their moment and levels are left out. Its PAW file is pslibrary's, regenerated with an added f projector that was set by agreement with VASP.", "The gap in r²SCAN+rVV10 is typically 20 to 30% too narrow, by our tests.", "With spin–orbit coupling a gap in r²SCAN+rVV10 is usually too narrow, so it needn't be nearer the real one than the gap without.", "The ground state's values with spin–orbit coupling are our DFT code's without it, plus the changes that VASP finds in r²SCAN, since our DFT code can't add it with our PAW files that hold 4f electrons in the core."], "caution": "Some of these results are doubtful; see the notes after them.", "values": {"refractive_index_at_long_wavelengths": 2.36, "electronic_permittivity": 5.56, "refractive_index_at_589_nm": 2.6, "refractive_index_at_589_nm_by_polarisation": {"perpendicular to the ab plane": 2.48, "along b": 2.65, "along a": 2.65}, "birefringence_at_long_wavelengths": 0.099, "birefringence_at_589_nm": 0.17, "abbe_number": null, "onset_of_direct_absorption_at_1_per_μm_eV": 2.74, "onset_above_band_gap_eV": 0.43, "onset_of_direct_absorption_at_10_per_μm_eV": 2.87, "direct_absorption_at_589_nm_per_μm": 0, "efficiency_of_an_ideal_solar_cell_0.5_μm_thick_by_direct_absorption_percent": 6.7}, "structure": {"cell": {"a": 8.312, "b": 14.396, "c": 9.306, "beta": 107.33}, "sites": [["Cs", "2a", 0, 0, 0], ["Cs", "4g", 0, 0.3308, 0], ["Pr", "2d", 0, 0.5, 0.5], ["Ac", "4h", 0, 0.1664, 0.5], ["Te", "4i", 0.2442, 0, 0.7034], ["Te", "8j", 0.2293, 0.3381, 0.7022]], "relaxed_in": "r²SCAN+rVV10", "starting_structure": "a calculated one from the Alexandria database"}, "ground_state": {"method": "r²SCAN+rVV10", "program": "our DFT code", "energy_above_hull_meV_per_atom": 3, "magnetic_order_without_4f_moments": "none"}, "notes_on_the_results": {"notes": ["Every transition is moved up by 0.41 eV, which makes the least direct gap 2.64 eV, as in HSE06. The band gap in HSE06 is 2.31 eV, and without phonons nothing is absorbed between the two.", "The transition across r²SCAN+rVV10's least direct gap, at a point near k = (0.5, 0.34, −0.45), is forbidden or nearly so: its Kane energy 2|p|²/m is under 0.01 eV. The first transition at that point whose mean Kane energy is 1 eV or more lies 0.17 eV higher.", "The polarisations' onsets lie close together: their spread, from where one reaches 1 per μm to where all do, is 0.06 eV.", "Up to 10 eV, the mean ε₂, smoothed by 0.1 eV, has peaks of 7.2 at 3.4 eV and 8.4 at 6.0 eV.", "The mean index rises by 0.2868 from 656 to 486 nm, for an Abbe number of 5.6, which doesn't count, since the crystal absorbs at or near those wavelengths.", "Sunlight (AM1.5G) offers 8.8 mA/cm² above the band gap of 2.31 eV, of which a film 500 nm thick on a mirror, with no reflection at its front, absorbs 3.7 by direct transitions. With only the radiative loss of a perfect absorber with that gap, a film's efficiency would be 6.7%. With so indirect a gap a real film also absorbs with a phonon's help, as silicon does, and could be far more efficient.", "Spin–orbit coupling, which is left out, narrows the least direct gap by an estimated 0.18 eV, and may move the onsets by as much.", "The remaining notes are on the crystal's structure and ground state.", "The ground state's band edges weren't searched for again with spin–orbit coupling, so its gap with that may be too wide."]}, "run_times": {"this_property": ["Our DFT code, HSE06 single point with band energies (12 atoms, 18 k-points, bands at 6 k-points): 4.5 min on 32 vCPUs (Intel Xeon).", "Our DFT code, r²SCAN+rVV10 single point with independent-particle optics, 2 runs (12 atoms, 32 k-points): 75 s (1 k-point for the optics, 57 empty bands) and 14 min (117 empty bands, k·p interpolation between the k-points) on 4 vCPUs (Intel Xeon).", "Together these used 3.5 vCPU-hours."]}}